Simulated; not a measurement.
{"conductor": "IrAl (CsCl type)", "grain_boundary": "asymmetric 61.9° boundary (1 -5 5)/(-7 -1 1) (Σ17)", "series": ["Asymmetric high-angle grain boundaries in IrAl (CsCl type)", "The asymmetric 61.9° boundary (1 -5 5)/(-7 -1 1) (Σ17) in cubic conductors"], "method_of_the_energies": "Plane-wave PAW DFT in our DFT code, at 0 K, without vibrations or spin–orbit coupling. The periodic cell has 308 atoms, and two boundaries about 17 Å apart, which an inversion makes alike. r²SCAN relaxed its atoms (to 0.015 eV/Å, on a coarser mesh, and without the program's test for saddles) and its third vector. The energies are single points on a mesh of 16 k-points in the whole zone, in a single layer along the normal, with a Gaussian smearing of 0.15 eV extrapolated to none, and with the search for lower electronic states on. Those in PBEsol and RPBE are on r²SCAN's structures, scaled evenly to each method's own bulk volume. The plane waves fade out smoothly around 570 eV in r²SCAN, 450 eV in PBEsol and 450 eV in RPBE. The boundary's energy is the excess over the perfect crystal, on the same k-points in the plane, so that much of their error cancels.", "method_of_the_resistance": "Landauer transmission at zero bias between two semi-infinite perfect crystals, from plane-wave PAW DFT in our DFT code, in r²SCAN, PBEsol, LAK (the meta-GGA of Lebeda, Aschebrock and Kümmel) and PBEsol+SOC (with spin–orbit coupling), all on one structure. The junction's potential comes from a slab of 444 atoms, with about 15 Å or more of each crystal, k-points that span 38 Å or more, a Gaussian smearing of 0.1 eV and no search for lower electronic states. Each crystal's potential comes from a bulk run of its own. The plane waves fade out smoothly around 570 eV in r²SCAN, 330 eV in PBEsol, 570 eV in LAK and 330 eV in PBEsol+SOC. The conductance per area, G, is averaged over the electrons' energies at 300 K, with the atoms at rest, and is summed over 38 inequivalent k-points in r²SCAN, on a fixed mesh of 12×6. With G₁ and G₂ the perfect crystals' ballistic conductances, the specific resistance is 1/G − (1/G₁ + 1/G₂)/2, a formula that takes the arriving electrons' directions to be randomised. 1 fΩ m² is 10⁻¹⁵ Ω m². The junction is one boundary of the periodic cell, cut midway to the next on each side, and not relaxed again. The program's second, refined self-consistent run was left out.", "structure_found_by": "Learned potentials only proposed the structures. 4 independent searches, and one more from their best, made 12,737 trials on the learned NEP89 and PET-MAD-XS, many with annealing, that varied the grains' slide and the boundary's number of atoms, and exchanged unlike atoms, at the crystal's own composition. The learned PET-MAD ranked the best, and another learned potential annealed the lowest again. r²SCAN relaxed 19 candidates, and this is the lowest that ended soundly, as the relaxation's mesh ranked them. No larger repeat was tried, and the search kept the boundary to a layer about 10 Å thick.", "tests": "These tests began from our usual meshes, which have a single layer of k-points along the normal. We tested one randomly drawn high-angle boundary in each of nine conductors, in r²SCAN. Grains about 1.7 times as thick changed the energy by at most 3%. Outside MoSi2, they changed the resistance by 4% in Cu and by under 2% in the rest. In six, 18 Å of each crystal in place of 11, and a finer sum over k-points, each changed the resistance by under 1%. MoSi2's changed by 7% with a longer slab and by 2% with a finer sum. Searches twice as long, from other seeds, changed the energy by at most 1.9% for eight boundaries in elemental metals and eight in compounds, but two of their resistances by 5 and 9%. For one boundary each in CoAl, RhAl, IrAl, NiSi and NiSi2, 22 Å of each crystal in place of 15 changed the resistance by at most 0.4%, though a crystal's potential had strayed by up to 0.5 eV. On 15 ordered grain boundaries in 11 conductors, 25 Å of each crystal in the slab changed the resistance by at most 0.5%. As a second code, SIESTA with TBtrans repeated 21 of our smaller general boundaries and faults in PBEsol, on the same structures and by the same formula. Of those, 9 had guests, and all were drawn at random. Our DFT code's whole resistance differed from SIESTA's by a median 0.9%, and by at most 19%.", "lab_check": "We found no usable measurement of the resistance of a boundary or fault in such a compound. On elemental metals' clean boundaries this method missed its lab check, as in earlier studies, since real polycrystals resisted up to several times as much. These energies haven't been compared with measurements.", "geometry": {"chosen": "At random, from the boundaries with unlike planes on the two sides that fit a small periodic cell, are turned by over 15° and lie over 10° from a symmetric one, leaving out those near Σ3 to Σ11. It stands for a general boundary, but isn't a draw from a real film's.", "lower grain": {"plane": "(1 -5 5)", "along_x": "[0 -1 -1]"}, "upper grain": {"plane": "(-7 -1 1)", "along_x": "[0 -1 -1]"}, "disorientation_deg": 61.9, "that_smallest_equivalent_rotation's_axis_from_the_boundary's_normal_deg": 37, "sigma": 17, "largest_strain_of_either_grain_in_the_plane_percent": 0.0, "r²SCAN_lattice_constants_A": [2.994, 2.994, 2.994]}, "doubts": ["Some of these results are doubtful; see the notes after them."], "energy_J_m2": {"r²SCAN": 1.66, "PBEsol": 1.6, "RPBE": 1.39}, "resistance": {"r²SCAN": {"specific_resistance_fOhm_m2": 9.51, "conductance_per_fOhm_m2": 0.0789, "perfect_crystal's_ballistic_conductance_per_fOhm_m2": {"lower grain": 0.31, "upper grain": 0.321}, "percent_of_channels_reflected": {"lower grain": 74.6, "upper grain": 75.4}, "percent_that_must_reflect_for_want_of_a_channel_at_the_same_wavevector_of_this_cell": {"lower grain": 10.0, "upper grain": 13.0}, "change_in_the_resistance_on_every_other_k_point_percent": -8.4}, "PBEsol": {"specific_resistance_fOhm_m2": 8.31, "conductance_per_fOhm_m2": 0.08836, "perfect_crystal's_ballistic_conductance_per_fOhm_m2": {"lower grain": 0.324, "upper grain": 0.342}, "percent_of_channels_reflected": {"lower grain": 72.8, "upper grain": 74.1}, "percent_that_must_reflect_for_want_of_a_channel_at_the_same_wavevector_of_this_cell": {"lower grain": 8.0, "upper grain": 13.0}, "change_in_the_resistance_on_every_other_k_point_percent": -3.2}, "LAK": {"specific_resistance_fOhm_m2": 11.4, "conductance_per_fOhm_m2": 0.06695, "perfect_crystal's_ballistic_conductance_per_fOhm_m2": {"lower grain": 0.279, "upper grain": 0.289}, "percent_of_channels_reflected": {"lower grain": 76.0, "upper grain": 76.9}, "percent_that_must_reflect_for_want_of_a_channel_at_the_same_wavevector_of_this_cell": {"lower grain": 11.0, "upper grain": 14.0}, "change_in_the_resistance_on_every_other_k_point_percent": -5.5}, "PBEsol+SOC": {"specific_resistance_fOhm_m2": 9.08, "conductance_per_fOhm_m2": 0.08156, "perfect_crystal's_ballistic_conductance_per_fOhm_m2": {"lower grain": 0.306, "upper grain": 0.323}, "percent_of_channels_reflected": {"lower grain": 73.4, "upper grain": 74.7}, "percent_that_must_reflect_for_want_of_a_channel_at_the_same_wavevector_of_this_cell": {"lower grain": 6.0, "upper grain": 11.0}, "change_in_the_resistance_on_every_other_k_point_percent": -2.7}}, "its_range_across_methods_as_percent_of_their_mean": 32.4, "resistivity_that_one_such_boundary_across_a_line_every_10_nm_would_add_uOhm_cm": {"r²SCAN": 95.1, "PBEsol": 83.1, "LAK": 114, "PBEsol+SOC": 90.8}, "resistance_over_that_of_a_wall_that_scatters_every_electron_at_random": {"r²SCAN": 3.0, "PBEsol": 2.8, "LAK": 3.2, "PBEsol+SOC": 2.9}, "copper_by_the_same_methods": {"of": "the same boundary", "specific_resistance_fOhm_m2": {"r²SCAN": 0.145, "PBEsol": 0.145, "LAK": 0.148}, "this_one's_over_that": {"r²SCAN": 66, "PBEsol": 57, "LAK": 77}}, "another_form_of_this_boundary": {"about": "In r²SCAN, the highest form on which one of the searches ended, as the relaxation's mesh ranked them.", "energy_J_m2": 1.72, "specific_resistance_fOhm_m2": 8.7}, "the_boundary": {"about": "In r²SCAN, against the perfect crystal with as many atoms. An atom is disturbed if its dozen or so nearest neighbours lie, as a root mean square, over 0.26 Å from their places on either side, where one of the wrong element counts as missing.", "repeat's_area_A2": 128.0, "excess_volume_A3_per_A2": 0.56, "disturbed_atoms_per_nm2": 41.4, "thickness_of_their_layer_A": 6.4, "change_in_pairs_within_2.79_A_per_nm2": {"Al–Al": 3.9, "Al–Ir": -35.9, "Ir–Ir": 4.7}, "shortest_distances_A": {"Al–Al": {"here": 2.66, "in_the_bulk": 2.99}, "Al–Ir": {"here": 2.42, "in_the_bulk": 2.59}, "Ir–Ir": {"here": 2.54, "in_the_bulk": 2.99}}, "roomiest_hole's_distance_to_its_atoms_A": {"here": 2.23, "in_the_bulk": 1.67}}, "structure": {"repeat_in_the_plane_A": [[8.4672, 0.0, 0.0], [2.1168, 15.1169, 0.0]], "lower_crystal": {"fills_the_heights_below_A": -0.105, "vectors_A": [[-4.2336, 0.0, 0.0], [-2.1168, -15.1169, 0.0], [0.0, 2.9641, 0.4192]], "atoms_A": [["Ir", 5.292, 6.076, -0.21], ["Al", 3.175, 7.558, 0.0]]}, "atoms_between_A": [["Al", 3.177, 7.562, -0.01], ["Al", 7.407, 7.555, 0.01], ["Ir", 5.282, 9.036, 0.209], ["Ir", 9.517, 9.034, 0.21], ["Al", 3.163, 10.517, 0.423], ["Al", 7.393, 10.508, 0.429], ["Ir", 9.505, 11.995, 0.624], ["Ir", 5.277, 11.991, 0.637], ["Al", 3.167, 13.472, 0.837], ["Al", 7.401, 13.482, 0.844], ["Ir", 5.288, 14.964, 1.03], ["Ir", 9.536, 14.967, 1.04], ["Al", 1.065, 1.333, 1.249], ["Al", 5.307, 1.336, 1.25], ["Ir", 3.204, 2.824, 1.445], ["Ir", 7.418, 2.825, 1.453], ["Al", 1.068, 4.305, 1.68], ["Al", 5.313, 4.31, 1.681], ["Ir", 3.178, 5.785, 1.879], ["Ir", 7.43, 5.779, 1.896], ["Al", 1.054, 7.26, 2.109], ["Al", 5.296, 7.251, 2.111], ["Ir", 3.167, 8.731, 2.296], ["Ir", 7.392, 8.729, 2.309], ["Al", 9.506, 10.207, 2.522], ["Al", 5.267, 10.22, 2.558], ["Ir", 7.384, 11.692, 2.708], ["Ir", 3.137, 11.697, 2.712], ["Al", 5.279, 13.168, 2.953], ["Al", 9.515, 13.191, 2.955], ["Ir", 7.422, 14.677, 3.095], ["Ir", 3.182, 14.66, 3.106], ["Al", 3.193, 1.02, 3.327], ["Al", 7.435, 1.051, 3.369], ["Ir", 1.077, 2.531, 3.495], ["Ir", 5.331, 2.528, 3.524], ["Al", 3.202, 4.024, 3.764], ["Al", 7.438, 4.004, 3.849], ["Ir", 5.325, 5.479, 3.972], ["Ir", 1.077, 5.491, 3.989], ["Al", 3.182, 6.967, 4.242], ["Al", 7.408, 6.929, 4.31], ["Ir", 9.504, 8.427, 4.378], ["Ir", 5.282, 8.411, 4.392], ["Al", 3.141, 9.88, 4.652], ["Al", 7.362, 9.889, 4.671], ["Ir", 9.467, 11.388, 4.763], ["Ir", 5.212, 11.38, 4.797], ["Al", 7.356, 12.831, 5.014], ["Al", 3.158, 12.899, 5.126], ["Ir", 5.288, 14.345, 5.179], ["Ir", 9.571, 14.405, 5.207], ["Al", 1.123, 0.705, 5.398], ["Al", 5.364, 0.809, 5.436], ["Ir", 3.224, 2.235, 5.529], ["Ir", 7.463, 2.23, 5.674], ["Al", 1.106, 3.745, 5.855], ["Al", 5.358, 3.632, 5.882], ["Ir", 3.209, 5.177, 6.067], ["Ir", 7.503, 5.133, 6.191], ["Al", 1.055, 6.633, 6.413], ["Al", 5.309, 6.644, 6.44], ["Ir", 3.156, 8.016, 6.528], ["Ir", 7.411, 8.042, 6.567], ["Al", 9.462, 9.533, 6.719], ["Al", 5.248, 9.492, 6.753], ["Ir", 7.224, 11.065, 6.838], ["Ir", 3.025, 11.024, 6.84], ["Al", 9.459, 12.59, 7.031], ["Ir", 7.437, 14.124, 7.087], ["Al", 4.905, 13.128, 7.404], ["Al", 3.629, 0.765, 7.516], ["Ir", 1.206, 1.964, 7.534], ["Al", 10.477, 14.984, 7.656], ["Al", 3.297, 3.381, 7.87], ["Ir", 5.381, 4.735, 8.068], ["Al", 6.665, 2.21, 8.175], ["Al", 3.092, 6.208, 8.541], ["Al", 8.749, 4.3, 8.561], ["Ir", 4.846, 10.932, 8.711], ["Ir", 9.054, 10.862, 8.76], ["Al", 6.959, 6.617, 8.765], ["Ir", 2.593, 12.914, 9.004], ["Ir", 6.789, 12.868, 9.219], ["Al", 8.959, 8.446, 9.388], ["Al", 4.616, 8.483, 9.413], ["Ir", 4.518, 15.033, 9.42], ["Ir", 8.781, 14.947, 9.431], ["Ir", 4.589, 1.996, 9.689], ["Al", 6.904, 10.401, 9.88], ["Al", 2.685, 10.448, 9.883], ["Ir", 0.29, 1.914, 9.897], ["Ir", 2.451, 4.063, 10.101], ["Ir", 6.748, 4.032, 10.191], ["Ir", 8.876, 6.126, 10.431], ["Al", 4.666, 12.686, 10.487], ["Al", 8.936, 12.632, 10.493], ["Ir", 4.679, 6.111, 10.516], ["Al", 6.662, 14.768, 10.794], ["Al", 2.454, 14.684, 10.821], ["Ir", 6.787, 8.145, 10.957], ["Ir", 2.556, 8.159, 10.972], ["Al", 2.495, 1.7, 11.178], ["Al", 6.671, 1.658, 11.198], ["Ir", 4.706, 10.211, 11.498], ["Ir", 8.939, 10.202, 11.52], ["Al", 4.596, 3.737, 11.539], ["Al", 8.871, 3.746, 11.588], ["Al", 2.549, 5.796, 11.936], ["Ir", 2.56, 12.291, 11.939], ["Al", 6.807, 5.794, 11.981], ["Ir", 6.786, 12.287, 11.984], ["Ir", 8.86, 14.392, 12.361], ["Ir", 4.633, 14.397, 12.364], ["Al", 8.899, 7.815, 12.413], ["Al", 4.666, 7.82, 12.417], ["Ir", 4.62, 1.355, 12.733], ["Ir", 0.39, 1.346, 12.757], ["Al", 2.573, 9.874, 12.881], ["Al", 6.806, 9.892, 12.889], ["Ir", 6.753, 3.421, 13.126], ["Ir", 2.523, 3.424, 13.126], ["Al", 4.669, 11.983, 13.355], ["Al", 8.895, 11.978, 13.357], ["Ir", 4.653, 5.475, 13.519], ["Ir", 8.898, 5.476, 13.526], ["Al", 2.521, 14.081, 13.77], ["Al", 6.756, 14.075, 13.772], ["Ir", 6.782, 7.526, 13.963], ["Ir", 2.543, 7.517, 13.966], ["Al", 6.754, 1.054, 14.181], ["Al", 2.51, 1.056, 14.183], ["Ir", 4.668, 9.59, 14.391], ["Ir", 8.904, 9.588, 14.403], ["Al", 4.642, 3.12, 14.579], ["Al", 8.87, 3.113, 14.582], ["Ir", 2.545, 11.673, 14.829], ["Ir", 6.777, 11.671, 14.846], ["Al", 6.769, 5.172, 14.991], ["Al", 2.54, 5.172, 14.997], ["Ir", 8.882, 13.763, 15.253], ["Ir", 4.648, 13.766, 15.254], ["Al", 4.658, 7.223, 15.416], ["Al", 8.892, 7.225, 15.424], ["Ir", 4.641, 0.732, 15.663], ["Ir", 0.409, 0.732, 15.667], ["Al", 2.549, 9.288, 15.848], ["Al", 6.783, 9.29, 15.851], ["Ir", 6.756, 2.809, 16.076], ["Ir", 2.527, 2.808, 16.083], ["Al", 4.661, 11.366, 16.278], ["Al", 8.896, 11.365, 16.28], ["Ir", 4.65, 4.871, 16.486], ["Ir", 8.883, 4.869, 16.49], ["Al", 2.535, 13.455, 16.702], ["Al", 6.769, 13.456, 16.705]], "upper_crystal": {"fills_the_heights_above_A": 16.808, "vectors_A": [[-4.2336, 0.0, 0.0], [-2.1168, -15.1169, 0.0], [2.1168, 2.0749, 0.4192]], "atoms_A": [["Ir", 2.536, -1.958, 18.17], ["Al", 0.419, -1.662, 16.703]]}}, "notes_on_the_results": {"doubts": ["In r²SCAN, PBEsol, LAK and PBEsol+SOC: a crystal's potential in the slab strays from its bulk's by over 0.15 eV somewhere, so the slab may be too short."]}, "run_times": ["r²SCAN relaxation of the bulk, in our DFT code (2 atoms): 7 s on 16 vCPUs (AMD EPYC).", "search for the boundary's low forms, on the learned potentials NEP89, PET-MAD-XS and PET-MAD, 5 runs: 6,981 to 7,027 s each on 32 vCPUs (AMD EPYC).", "anneals by molecular dynamics, and relaxations with a learned potential, and not DFT, 3 runs (292 to 312 atoms): 338 to 450 s each on one shared H100.", "r²SCAN relaxation of a form of the boundary, in our DFT code, 19 runs (292 to 312 atoms): 15 to 33 s each on one H100.", "r²SCAN single points of the grains' perfect crystals, in our DFT code, 2 runs (2 atoms): 9 to 13 s each on one H100.", "r²SCAN single point of the bicrystal, in our DFT code, 2 runs (292 to 308 atoms): 116 to 130 s each on one H100.", "PBEsol relaxation of the bulk, in our DFT code (2 atoms): 7 s on one H200.", "PBEsol single point of the bicrystal, in our DFT code (308 atoms): 58 s on one H100.", "PBEsol single points of the grains' perfect crystals, in our DFT code (2 atoms): 26 s on 16 vCPUs (AMD EPYC).", "RPBE relaxation of the bulk, in our DFT code (2 atoms): 13 s on one H200.", "RPBE single point of the bicrystal, in our DFT code (308 atoms): 62 s on one H100.", "RPBE single points of the grains' perfect crystals, in our DFT code (2 atoms): 43 s on 16 vCPUs (Intel Xeon 6975P-C).", "r²SCAN transmission in our DFT code, 2 runs (436 to 444 atoms): 593 to 631 s each on one H100.", "PBEsol transmission in our DFT code (444 atoms): 226 s on one H100.", "LAK transmission in our DFT code (444 atoms): 625 s on one H100.", "PBEsol+SOC transmission in our DFT code (444 atoms): 2,344 s on one H100."]}